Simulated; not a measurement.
{"series": "Capture at the levels of Sb_Zn in zinc-blende ZnTe", "what_changes": "the charge", "about": "These values are gathered from the members' own records, and the series may have further members that aren't given here. A pair of members is compared in the methods that have both. The methods disagree on it if two put it in opposite orders, each by more than any stated margin, and it's otherwise too close to tell if one is within that margin. Signs are counted likewise. A percentage is null where the mean size is within the margin. Agreement between methods doesn't show that they're right.", "quantities": [{"quantity": "the level above the valence band, in eV", "methods_and_checks": ["DFT, in supercells of 120 to 224 sites, with the screened hybrid HSE06, r²SCAN with 1/ε∞ of exact exchange (DD-r²SCAN), the middle-range hybrid HISS and plain r²SCAN. Each has its own band edges and its own curves, along the line between the two charges' minima. A small v is a vacancy. HSE06's levels passed their lab check, missing 55 measured ones, mostly in Si, Ge and GaN, by 0.13 eV on average (10% of the gap), while HISS's and r²SCAN's failed it. HSE06's differences within a host missed by 0.14 eV, nearly their own mean size, its only three in oxides were about 0.4 eV too shallow, and no gate oxide or silicon nitride was checked."], "members": [{"member": "(+2/+1)", "note": "It's outside the gap in r²SCAN.", "HSE06": 0.11, "DD-r²SCAN": 0.19, "HISS": 0.28, "r²SCAN": -0.14}, {"member": "(+1/0)", "note": "Its own record has further notes.", "HSE06": 1.36, "DD-r²SCAN": 1.39, "HISS": 1.49, "r²SCAN": 1.09}, {"member": "(0/-1)", "note": "Its own record has further notes.", "HSE06": 1.64, "DD-r²SCAN": 1.74, "HISS": 1.82, "r²SCAN": 1.36}], "agreement": {"margin": 0.03, "all methods": {"on_each_member's_sign": {"agree": 2}, "on_each_pair's_order": {"agree": 3, "disagree": 0}}, "DD-r²SCAN against HSE06": {"on_each_member's_sign": {"agree": 3, "disagree": 0}, "on_each_pair's_order": {"agree": 3, "disagree": 0}, "mean_difference": 0.07, "mean_absolute_difference_as_percent_of_the_mean_size": 6.8, "mean_absolute_difference_in_changes_between_members_as_percent_of_their_mean_size": 4.6}, "HISS against HSE06": {"on_each_member's_sign": {"agree": 3, "disagree": 0}, "on_each_pair's_order": {"agree": 3, "disagree": 0}, "mean_difference": 0.16, "mean_absolute_difference_as_percent_of_the_mean_size": 15.4, "mean_absolute_difference_in_changes_between_members_as_percent_of_their_mean_size": 3.3}, "r²SCAN against HSE06": {"on_each_member's_sign": {"agree": 2}, "on_each_pair's_order": {"agree": 3, "disagree": 0}, "mean_difference": -0.267, "mean_absolute_difference_as_percent_of_the_mean_size": 25.7, "mean_absolute_difference_in_changes_between_members_as_percent_of_their_mean_size": 2.0}}}, {"quantity": "the mean of the two charges' relaxation energies, in eV", "methods_and_checks": ["DFT, in supercells of 120 to 224 sites, with the screened hybrid HSE06, r²SCAN with 1/ε∞ of exact exchange (DD-r²SCAN), the middle-range hybrid HISS and plain r²SCAN. Each has its own band edges and its own curves, along the line between the two charges' minima. A small v is a vacancy. These missed their lab check: 20 in HSE06, mostly in GaN, were too large by 0.17 eV on average (53% of their mean), as an offset and not a factor, though changes within a host were good to 28%."], "members": [{"member": "(+2/+1)", "HSE06": 0.18, "DD-r²SCAN": 0.19, "HISS": 0.21, "r²SCAN": 0.16}, {"member": "(+1/0)", "note": "Its own record has further notes.", "HSE06": 0.71, "DD-r²SCAN": 0.73, "HISS": 0.76, "r²SCAN": 0.67}, {"member": "(0/-1)", "note": "Its own record has further notes.", "HSE06": 0.59, "DD-r²SCAN": 0.62, "HISS": 0.64, "r²SCAN": 0.59}], "agreement": {"margin": 0.03, "all methods": {"on_each_member's_sign": {"agree": 3, "disagree": 0}, "on_each_pair's_order": {"agree": 3, "disagree": 0}}, "DD-r²SCAN against HSE06": {"on_each_member's_sign": {"agree": 3, "disagree": 0}, "on_each_pair's_order": {"agree": 3, "disagree": 0}, "mean_difference": 0.02, "mean_absolute_difference_as_percent_of_the_mean_size": 4.1, "mean_absolute_difference_in_changes_between_members_as_percent_of_their_mean_size": 3.8}, "HISS against HSE06": {"on_each_member's_sign": {"agree": 3, "disagree": 0}, "on_each_pair's_order": {"agree": 3, "disagree": 0}, "mean_difference": 0.0433, "mean_absolute_difference_as_percent_of_the_mean_size": 8.8, "mean_absolute_difference_in_changes_between_members_as_percent_of_their_mean_size": 3.8}, "r²SCAN against HSE06": {"on_each_member's_sign": {"agree": 3, "disagree": 0}, "on_each_pair's_order": {"agree": 3, "disagree": 0}, "mean_difference": -0.02, "mean_absolute_difference_as_percent_of_the_mean_size": 4.1, "mean_absolute_difference_in_changes_between_members_as_percent_of_their_mean_size": 7.5}}}, {"quantity": "the classical barrier to capturing an electron, in eV, where the level is in the gap and the curves give one under 2.5", "methods_and_checks": ["DFT, in supercells of 120 to 224 sites, with the screened hybrid HSE06, r²SCAN with 1/ε∞ of exact exchange (DD-r²SCAN), the middle-range hybrid HISS and plain r²SCAN. Each has its own band edges and its own curves, along the line between the two charges' minima. A small v is a vacancy. These missed their lab check: half of 16 in HSE06 were 0.12 to 2.3 eV where the measured activation energy is under 0.09, so a high one doesn't show that the real capture is slow."], "members": [{"member": "(+2/+1)", "note": "HSE06's is over 2.5."}, {"member": "(+1/0)", "note": "Its own record has further notes. HSE06's, DD-r²SCAN's and HISS's rest on an extended curve.", "HSE06": 0.01, "DD-r²SCAN": 0.06, "HISS": 0.05, "r²SCAN": 0.0}, {"member": "(0/-1)", "note": "Its own record has further notes.", "r²SCAN": 0.02}]}, {"quantity": "the classical barrier to capturing a hole, in eV, where the level is in the gap and the curves give one under 2.5", "methods_and_checks": ["DFT, in supercells of 120 to 224 sites, with the screened hybrid HSE06, r²SCAN with 1/ε∞ of exact exchange (DD-r²SCAN), the middle-range hybrid HISS and plain r²SCAN. Each has its own band edges and its own curves, along the line between the two charges' minima. A small v is a vacancy. These missed their lab check: half of 16 in HSE06 were 0.12 to 2.3 eV where the measured activation energy is under 0.09, so a high one doesn't show that the real capture is slow."], "members": [{"member": "(+2/+1)", "HSE06": 0.01, "DD-r²SCAN": 0.0, "HISS": 0.01}, {"member": "(+1/0)", "note": "Its own record has further notes. HSE06's is not found, as the level stops moving."}, {"member": "(0/-1)", "note": "Its own record has further notes. HSE06's is not found, as too few points count."}]}]}